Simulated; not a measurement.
{"formula": "ErCu3O2(SeO3)2Cl", "space_group": "Pmmn", "property": "electric field gradients and quadrupole couplings", "method": {"name": "r²SCAN+U (U = 3 eV on Cu)", "program": "our DFT code", "known_error": "In our tests on 74 crystals, none a known magnet or with a U, 83 quadrupole couplings lay typically 10% from the measured ones, but small ones can be far off, and in four salts with nearly degenerate d orbitals Fe's Mössbauer splittings were mostly 1.6 to 3 times too large."}, "notes": ["The gradients are for atoms at rest. Vzz is the tensor's principal value of largest size. A coupling is the size of eQVzz/h, for the isotope's tabulated quadrupole moment Q (Stone, IAEA, INDC(NDS)-0833, 2021). A site's number counts its element's sites in the structure's order.", "The gradients are those of the magnetic state, whose order, uneven filling of the orbitals or slight distortion can give a site a gradient or an asymmetry that the structure's symmetry forbids. Where it makes a site's atoms differ, the largest is given. An NQR line leaves out the hyperfine field of that order, which would split it.", "Any hyperfine field from the 4f moments of Er is left out.", "The remaining notes are on the crystal's structure and ground state.", "Er is calculated as trivalent, with its 4f electrons held in the core, so their moment and levels are left out. Its PAW file is pslibrary's, regenerated with an added f projector that was set by agreement with VASP.", "In our tests on ten oxides and oxychlorides of divalent Cu, the gap in r²SCAN with a U missed measured ones by 0.4 eV on average, and was from 1.0 too narrow to 0.4 too wide.", "r²SCAN+U can choose the wrong magnetic order, or give one to a crystal that really has none."], "caution": "The crystal's structure or ground state is in some doubt; see the notes after the results.", "structure": {"origin_choice": 2, "cell": {"a": 6.271, "b": 9.409, "c": 6.969}, "sites": [["Er", "2a", 0.25, 0.25, 0.2634], ["Cu", "2a", 0.25, 0.25, 0.7943], ["Cu", "4c", 0, 0, 0], ["Se", "4e", 0.25, 0.5615, 0.589], ["Cl", "2b", 0.25, 0.75, 0.1417], ["O", "4e", 0.25, 0.1122, 0.9973], ["O", "4e", 0.25, 0.1194, 0.5732], ["O", "8g", 0.0377, 0.5894, 0.7378]], "relaxed_in": "r²SCAN+U (U = 3 eV on Cu)", "starting_structure": "a measured one from the Crystallography Open Database"}, "values": {"sites": {"Er": {"Vzz_1e21_V_per_m2": null}, "Cu1": {"Vzz_1e21_V_per_m2": -10.8, "asymmetry": 0.17, "Vzz_axis": "along a", "isotope": "63Cu", "quadrupole_coupling_size_MHz": 57.6, "highest_NQR_line_MHz": 29.0}, "Cu2": {"Vzz_1e21_V_per_m2": -11.9, "asymmetry": 0.22, "Vzz_axis": "at 89° to its shortest bond (to O)", "isotope": "63Cu", "quadrupole_coupling_size_MHz": 63.1, "highest_NQR_line_MHz": 31.8}, "Se": {"Vzz_1e21_V_per_m2": -35.6, "asymmetry": 0.02}, "Cl": {"Vzz_1e21_V_per_m2": -5.19, "asymmetry": 0.07, "isotope": "35Cl", "quadrupole_coupling_size_MHz": 10.2, "highest_NQR_line_MHz": 5.13}, "O1": {"Vzz_1e21_V_per_m2": -5.02, "asymmetry": 0.03, "isotope": "17O", "quadrupole_coupling_size_MHz": 3.1, "highest_NQR_line_MHz": 0.931}, "O2": {"Vzz_1e21_V_per_m2": 14.1, "asymmetry": 0.35, "isotope": "17O", "quadrupole_coupling_size_MHz": 8.75, "highest_NQR_line_MHz": 2.56}, "O3": {"Vzz_1e21_V_per_m2": 13.9, "asymmetry": 0.31, "isotope": "17O", "quadrupole_coupling_size_MHz": 8.59, "highest_NQR_line_MHz": 2.53}}}, "ground_state": {"method": "r²SCAN+U", "program": "our DFT code", "energy_above_hull_meV_per_atom": 0, "magnetic_order_without_4f_moments": "ferromagnetic", "kind_of_order_is_decided_in_this_method": false}, "notes_on_the_results": {"notes": ["In 10²¹ V/m², Vzz comes out as +7.12 (asymmetry 0.16) at Er. That isn't given as a value, since the 4f electrons are frozen as a round shell, which leaves out their own gradient.", "By Löwdin's projections, Cu1's d orbitals hold 9.29 electrons, and dxy + dx²−y² − (dxz + dyz)/2 − dz² is −0.62, with z along the axis of Vzz; Cu2's d orbitals hold 9.27 electrons, and dxy + dx²−y² − (dxz + dyz)/2 − dz² is −0.62, with z along the axis of Vzz. These counts move charge from anions to cations, so they compare only between sites with like neighbours, and to about 0.03 electron. A positive imbalance makes Vzz more positive, but uneven p orbitals, which aren't counted, often outweigh it.", "The remaining notes are on the crystal's structure and ground state.", "The magnetic order is undecided, since the lowest states are too close to rank with confidence.", "The gap depends on the order: in r²SCAN+U and on the same k-points, another state, with opposed spins and no net moment, has a gap that is 0.09 eV wider.", "The electrons with a U may settle in several states, and this is the lowest that a search found in this cell."]}, "run_times": {"this_property": ["Our DFT code, r²SCAN+U single point with electric field gradients (30 atoms, 96 k-points, spin-polarised): 63 s on 16 vCPUs (AMD EPYC).", "Our DFT code, r²SCAN+U single point (30 atoms, 96 k-points, spin-polarised): 81 s on 16 vCPUs (AMD EPYC).", "Together these used 38 vCPU-minutes."]}}